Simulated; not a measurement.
{"formula": "Zn2Ge2AsP3", "space_group": "C2", "property": "Pockels effect", "method": {"name": "r²SCAN perturbation theory for χ⁽²⁾, the Raman tensors, the Born charges and the vibrations at Γ, in a clamped cell at 0 K and at low optical frequency", "program": "The DFT code, with our own scripts for combining those by Veithen, Gonze and Ghosez's formula", "known_error": "In our tests on three crystals whose gaps in r²SCAN are under 1.5 eV, CdSe's r was 0.9 times the measured one, GaAs's 1.4 times, and CuCl's had the wrong sign."}, "notes": ["r is in Voigt's notation, with x along a, y along b and z normal to both. Symmetry gives the entries that aren't listed, and all change sign in the inverted crystal.", "Each largest value is over all polarisations of the light and directions of the field. The field's sense, which isn't given, is the one that makes r positive, and its parts' signs follow that.", "A field E changes the refractive index n by −n³rE/2.", "The electrons' and the ions' parts are given for the six largest entries only.", "The remaining notes are on the crystal's structure and ground state.", "The gap in r²SCAN is typically 20 to 30% too narrow, by our tests."], "structure": {"cell": {"a": 12.142, "b": 5.493, "c": 5.511, "beta": 116.76}, "sites": [["Zn", "4c", 0.1291, 0, 0.8699], ["Ge", "4c", 0.1263, 0.5134, 0.381], ["As", "2a", 0, 0.2564, 0], ["P", "2b", 0, 0.7553, 0.5], ["P", "4c", 0.2501, 0.2594, 0.7441]], "relaxed_in": "r²SCAN", "starting_structure": "a calculated one from the Open Quantum Materials Database"}, "values": {"largest_r_pm_per_V": 3.31, "largest_n3r_pm_per_V": 124, "largest_n3r_over_the_permittivity_along_the_field_pm_per_V": 9.68, "of_the_largest_r": {"light_polarised": "at θ = 73° from z and φ = 143° from x", "field": "at θ = 74° from z and φ = 143° from x", "electrons_part_pm_per_V": 3.93, "ions_part_pm_per_V": -0.62, "clamped_permittivity_along_the_field": 12.8, "vibrations_that_give_most": [{"frequency_cm-1": 383, "part_pm_per_V": -0.2, "kinetic_energy": "79% on P and 20% on Ge"}, {"frequency_cm-1": 336, "part_pm_per_V": -0.18, "kinetic_energy": "83% on P and 13% on Ge"}, {"frequency_cm-1": 367, "part_pm_per_V": -0.11, "kinetic_energy": "76% on P and 23% on Ge"}]}, "r_pm_per_V": {"r12": -2.22, "r61": -2.19, "r32": 2.11, "r43": 2.08, "r41": 1.87, "r52": 1.82, "r63": 1.81, "r22": 0.07}, "electrons_parts_pm_per_V": {"r12": -2.61, "r61": -2.67, "r32": 2.44, "r43": 2.45, "r41": 2.13, "r52": 2.06}, "ions_parts_pm_per_V": {"r12": 0.39, "r61": 0.47, "r32": -0.33, "r43": -0.37, "r41": -0.26, "r52": -0.24}, "refractive_indices_for_light_polarised": {"at θ = 12° from z and φ = 180° from x": 3.32, "along b": 3.325, "at θ = 78° from z and φ = 0° from x": 3.373}}, "ground_state": {"method": "r²SCAN", "program": "dft", "energy_above_hull_meV_per_atom": 4, "magnetic_order": "none"}, "notes_on_the_results": {"notes": ["The electrons' response keeps r²SCAN's own gap, which is about 1.4 eV on its k-mesh, though a mesh can miss the band edges. The cell is clamped, as above its acoustic resonances, so the part that a piezoelectric strain adds is left out.", "The product n³r is largest for about the same light and field as r.", "The ratio of n³r to the clamped permittivity along the field is largest for about the same light and field as r."]}, "run_times": {"this_property": ["r²SCAN DFPT Raman tensors and χ⁽²⁾ with their ground state (8 atoms, 100 k-points, 12×12×12 k-mesh for the density and further k-points of its own for the field's response): 14 min on 16 vCPUs (AMD EPYC).", "r²SCAN DFPT Γ-point phonons, permittivity and Born charges with their ground state (8 atoms, 96 k-points, 384-point k-mesh for the density and further k-points of its own for the field's response): 97 s on 16 vCPUs (AMD EPYC).", "Together these used 4.2 vCPU-hours."]}}